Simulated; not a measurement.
{"formula": "TiCr2", "space_group": "P6_3/mmc", "property": "magnetic order and moments", "units": {"net spin moment": "μB per formula unit", "spin moment of Ti": "μB", "spin moment of Cr": "μB"}, "notes": ["An atom's calculated moment is the spin within a sphere whose radius is about 0.4 of its shortest bond. That isn't what is measured: in an ionic crystal it leaves out part of the ion's spin, a tenth in one test. So no difference from a measured moment is worked out.", "The measured volume is a single paper's, mostly at room temperature, and other papers' can differ from it by 1 or 2%.", "A ground state's magnetic order is among collinear orders.", "A ground state's net spin moment is of the spins alone.", "A ground state's spin moment of Ti is of the spin within an atomic sphere.", "A ground state's spin moment of Cr is of the spin within an atomic sphere.", "A hybrid's magnetic order is among a few collinear orders from r²SCAN's search.", "The starting structure is a measured one from the Crystallography Open Database, with 12 atoms in the primitive cell.", "Each ground state has the lowest of a few collinear magnetic orders, which needn't be the real crystal's.", "A method without structure_from relaxed the crystal itself. Its time sums all of its runs on this crystal, with any search of magnetic orders. A method with structure_from starts from that ground state, whose runs its time leaves out, and so does one with relaxed_again_from, which then relaxes the crystal by its own method. Runs on elements and free atoms, which many crystals share, are mostly left out too. Machines differ, so like runs' times can differ severalfold. K-points are counted before symmetry."], "calculated": {"the local density approximation": [{"method": "LDA", "program": "our DFT code", "values": {"magnetic order": "none", "net spin moment": 0.0, "spin moment of Ti": 0.0, "spin moment of Cr": 0.0}, "volume_above_measured_percent": -10.3, "vCPU_hours": 0.75, "longest_run": "Our DFT code, LDA single point (24 atoms, 160 k-points, spin-polarised, light settings): 37 s on 16 vCPUs (Intel Xeon)"}], "GGAs": [{"method": "AM05", "program": "VASP 6.6.1", "values": {"magnetic order": "none", "net spin moment": 0.0, "spin moment of Ti": 0.0, "spin moment of Cr": 0.0}, "volume_above_measured_percent": -7.7}, {"method": "BLYP", "program": "our DFT code", "values": {"magnetic order": "none", "net spin moment": 0.0, "spin moment of Ti": 0.0, "spin moment of Cr": 0.0}, "volume_above_measured_percent": -1.5, "vCPU_hours": 0.83, "longest_run": "Our DFT code, BLYP single point (12 atoms, 245 k-points, spin-polarised, light settings): 38 s on 4 vCPUs (AMD EPYC)"}, {"method": "PBE", "program": "our DFT code", "values": {"magnetic order": "none", "net spin moment": 0.0, "spin moment of Ti": 0.0, "spin moment of Cr": 0.0}, "volume_above_measured_percent": -4.2, "vCPU_hours": 0.85, "longest_run": "Our DFT code, PBE single point (24 atoms, 160 k-points, spin-polarised, light settings): 37 s on 16 vCPUs (AMD EPYC)"}, {"method": "PBEsol", "program": "our DFT code", "values": {"magnetic order": "none", "net spin moment": 0.0, "spin moment of Ti": 0.0, "spin moment of Cr": 0.0}, "volume_above_measured_percent": -7.6, "vCPU_hours": 0.91, "longest_run": "Our DFT code, PBEsol single point (24 atoms, 160 k-points, spin-polarised, light settings): 37 s on 16 vCPUs (Intel Xeon)"}, {"method": "revPBE", "program": "our DFT code", "values": {"magnetic order": "none", "net spin moment": 0.0, "spin moment of Ti": 0.0, "spin moment of Cr": 0.0}, "volume_above_measured_percent": -2.7, "vCPU_hours": 0.92, "longest_run": "Our DFT code, revPBE single point (24 atoms, 160 k-points, spin-polarised, light settings): 40 s on 16 vCPUs (Intel Xeon)"}, {"method": "RPBE", "program": "our DFT code", "values": {"magnetic order": "none", "net spin moment": 0.0, "spin moment of Ti": 0.0, "spin moment of Cr": 0.0}, "volume_above_measured_percent": -2.1, "vCPU_hours": 0.78, "longest_run": "Our DFT code, RPBE single point (12 atoms, 245 k-points, spin-polarised, light settings): 42 s on 4 vCPUs (AMD EPYC)"}], "GGAs with dispersion forces": [{"method": "BEEF-vdW", "program": "VASP 6.6.1", "values": {"magnetic order": "none", "net spin moment": 0.0, "spin moment of Ti": 0.0, "spin moment of Cr": 0.0}, "volume_above_measured_percent": -3.9}, {"method": "optB86b-vdW", "program": "VASP 6.6.1", "values": {"magnetic order": "none", "net spin moment": 0.0, "spin moment of Ti": 0.0, "spin moment of Cr": 0.0}, "volume_above_measured_percent": -6.3}, {"method": "optB88-vdW", "program": "VASP 6.6.1", "values": {"magnetic order": "none", "net spin moment": 0.0, "spin moment of Ti": 0.0, "spin moment of Cr": 0.0}, "volume_above_measured_percent": -5.2}, {"method": "PBE+D3", "program": "our DFT code", "values": {"magnetic order": "none", "net spin moment": 0.0, "spin moment of Ti": 0.0, "spin moment of Cr": 0.0}, "volume_above_measured_percent": -7.3, "vCPU_hours": 1.0, "longest_run": "Our DFT code, PBE+D3 single point (24 atoms, 160 k-points, spin-polarised, light settings): 46 s on 16 vCPUs (Intel Xeon)"}, {"method": "rev-vdW-DF2", "program": "VASP 6.6.1", "values": {"magnetic order": "none", "net spin moment": 0.0, "spin moment of Ti": 0.0, "spin moment of Cr": 0.0}, "volume_above_measured_percent": -6.2}, {"method": "revPBE+D3", "program": "our DFT code", "values": {"magnetic order": "none", "net spin moment": 0.0, "spin moment of Ti": 0.0, "spin moment of Cr": 0.0}, "volume_above_measured_percent": -8.7, "vCPU_hours": 0.86, "longest_run": "Our DFT code, revPBE+D3 single point (24 atoms, 160 k-points, spin-polarised, light settings): 34 s on 16 vCPUs (AMD EPYC)"}, {"method": "rVV10", "program": "VASP 6.6.1", "values": {"magnetic order": "none", "net spin moment": 0.0, "spin moment of Ti": 0.0, "spin moment of Cr": 0.0}, "volume_above_measured_percent": -3.2}, {"method": "vdW-DF-cx", "program": "VASP 6.6.1", "values": {"magnetic order": "none", "net spin moment": 0.0, "spin moment of Ti": 0.0, "spin moment of Cr": 0.0}, "volume_above_measured_percent": -7.3}, {"method": "vdW-DF2", "program": "VASP 6.6.1", "values": {"magnetic order": "none", "net spin moment": 0.0, "spin moment of Ti": 0.0, "spin moment of Cr": 0.0}, "volume_above_measured_percent": 0.1}, {"method": "vdW-DF3-opt2", "program": "VASP 6.6.1", "values": {"magnetic order": "none", "net spin moment": 0.0, "spin moment of Ti": 0.0, "spin moment of Cr": 0.0}, "volume_above_measured_percent": -6.5}], "meta-GGAs": [{"method": "LAK", "program": "VASP 6.6.1", "qualified_as": {"magnetic order": "its energy against the other sort of order wasn't established", "net spin moment": "in its own antiferromagnetic order"}, "values": {"magnetic order": "antiferromagnetic", "net spin moment": 0.0, "spin moment of Ti": 0.05, "spin moment of Cr": 2.69}, "volume_above_measured_percent": 12.1}, {"method": "MS2", "program": "VASP 6.6.1", "values": {"magnetic order": "none", "net spin moment": 0.0, "spin moment of Ti": 0.0, "spin moment of Cr": 0.0}, "volume_above_measured_percent": -6.3}, {"method": "OFR2", "program": "VASP 6.6.1", "values": {"magnetic order": "none", "net spin moment": 0.0, "spin moment of Ti": 0.0, "spin moment of Cr": 0.0}, "volume_above_measured_percent": -6.8}, {"method": "revTPSS", "program": "VASP 6.6.1", "values": {"magnetic order": "none", "net spin moment": 0.0, "spin moment of Ti": 0.0, "spin moment of Cr": 0.0}, "volume_above_measured_percent": -6.7}, {"method": "r²SCAN", "program": "our DFT code", "values": {"magnetic order": "none", "net spin moment": 0.0, "spin moment of Ti": 0.0, "spin moment of Cr": 0.0}, "volume_above_measured_percent": -5.7, "vCPU_hours": 5.2, "longest_run": "Our DFT code, r²SCAN single point (12 atoms, 245 k-points, spin-polarised, light settings): 6.4 min on 4 vCPUs (AMD EPYC)"}, {"method": "r²SCAN", "program": "VASP 6.6.1", "values": {"magnetic order": "none", "net spin moment": 0.0, "spin moment of Ti": 0.0, "spin moment of Cr": 0.0}, "volume_above_measured_percent": -5.6}, {"method": "r²SCAN+D3", "program": "our DFT code", "values": {"magnetic order": "none", "net spin moment": 0.0, "spin moment of Ti": 0.0, "spin moment of Cr": 0.0}, "volume_above_measured_percent": -7.1, "vCPU_hours": 3.6, "longest_run": "Our DFT code, r²SCAN+D3 single point (12 atoms, 245 k-points, spin-polarised, light settings): 2.7 min on 4 vCPUs (AMD EPYC)"}, {"method": "r²SCAN+D4", "program": "our DFT code", "values": {"magnetic order": "none", "net spin moment": 0.0, "spin moment of Ti": 0.0, "spin moment of Cr": 0.0}, "volume_above_measured_percent": -6.3, "vCPU_hours": 3.8, "longest_run": "Our DFT code, r²SCAN+D4 single point (12 atoms, 245 k-points, spin-polarised, light settings): 6.1 min on 4 vCPUs (AMD EPYC)"}, {"method": "r²SCAN+rVV10", "program": "our DFT code", "values": {"magnetic order": "none", "net spin moment": 0.0, "spin moment of Ti": 0.0, "spin moment of Cr": 0.0}, "volume_above_measured_percent": -6.4, "vCPU_hours": 3.9, "longest_run": "Our DFT code, r²SCAN+rVV10 relaxation (24 atoms, 120 k-points, spin-polarised, 8 steps): 2.2 min on 16 vCPUs (Intel Xeon)"}, {"method": "SCAN", "program": "VASP 6.6.1", "values": {"magnetic order": "none", "net spin moment": 0.0, "spin moment of Ti": 0.0, "spin moment of Cr": 0.0}, "volume_above_measured_percent": -6.6}], "hybrid functionals": [{"method": "B3LYP", "program": "our DFT code", "qualified_as": {"magnetic order": "its energy against the other sort of order wasn't established"}, "values": {"magnetic order": "ferrimagnetic", "net spin moment": 0.1, "spin moment of Ti": 0.22, "spin moment of Cr": 1.43}, "volume_above_measured_percent": -3.4, "vCPU_hours": 16, "longest_run": "Our DFT code, B3LYP single point (12 atoms, 100 k-points, spin-polarised): 22 min on 16 vCPUs (Intel Xeon)"}, {"method": "HSE06", "program": "our DFT code", "qualified_as": {"magnetic order": "its energy against the other sort of order wasn't established"}, "values": {"magnetic order": "ferrimagnetic", "net spin moment": 2.27, "spin moment of Ti": 1.23, "spin moment of Cr": 3.37}, "volume_above_measured_percent": 17.7, "vCPU_hours": 14, "longest_run": "Our DFT code, HSE06 relaxation (12 atoms, 100 k-points, spin-polarised, 9 steps): 18 min on 16 vCPUs (Intel Xeon)"}, {"method": "HSE06+D3", "program": "our DFT code", "qualified_as": {"magnetic order": "its energy against the other sort of order wasn't established"}, "values": {"magnetic order": "ferrimagnetic", "net spin moment": 0.18, "spin moment of Ti": 0.29, "spin moment of Cr": 1.58}, "volume_above_measured_percent": -8.9, "vCPU_hours": 15, "longest_run": "Our DFT code, HSE06+D3 relaxation (12 atoms, 100 k-points, spin-polarised, 8 steps): 18 min on 16 vCPUs (Intel Xeon)"}, {"method": "HSEsol", "program": "our DFT code", "qualified_as": {"magnetic order": "its energy against the other sort of order wasn't established"}, "values": {"magnetic order": "ferrimagnetic", "net spin moment": 0.17, "spin moment of Ti": 0.27, "spin moment of Cr": 1.56}, "volume_above_measured_percent": -7.5, "vCPU_hours": 12, "longest_run": "Our DFT code, HSEsol relaxation (12 atoms, 100 k-points, spin-polarised, 7 steps): 10 min on 16 vCPUs (AMD EPYC)"}, {"method": "PBE0", "program": "our DFT code", "qualified_as": {"magnetic order": "its energy against the other sort of order wasn't established"}, "values": {"magnetic order": "ferrimagnetic", "net spin moment": 0.22, "spin moment of Ti": 0.42, "spin moment of Cr": 2.18}, "volume_above_measured_percent": -2.8, "vCPU_hours": 12, "longest_run": "Our DFT code, PBE0 relaxation (12 atoms, 100 k-points, spin-polarised, 7 steps): 12 min on 16 vCPUs (AMD EPYC)"}, {"method": "r²SCAN0", "program": "our DFT code", "qualified_as": {"magnetic order": "its energy against the other sort of order wasn't established"}, "values": {"magnetic order": "ferrimagnetic", "net spin moment": 2.3, "spin moment of Ti": 1.34, "spin moment of Cr": 3.57}, "volume_above_measured_percent": 21.2, "vCPU_hours": 39, "longest_run": "Our DFT code, r²SCAN0 relaxation (12 atoms, 75 k-points, spin-polarised, 8 steps): 42 min on 16 vCPUs (Intel Xeon)"}, {"method": "r²SCANh", "program": "our DFT code", "qualified_as": {"magnetic order": "its energy against the other sort of order wasn't established"}, "values": {"magnetic order": "ferrimagnetic", "net spin moment": 0.11, "spin moment of Ti": 0.2, "spin moment of Cr": 1.38}, "volume_above_measured_percent": -5.2, "vCPU_hours": 16, "longest_run": "Our DFT code, r²SCANh relaxation (12 atoms, 100 k-points, spin-polarised, 5 steps): 14 min on 16 vCPUs (Intel Xeon)"}]}, "without_a_value": [{"methods": ["PBE+U in our DFT code"], "why": "Our set-up doesn't run it: PBE+U's Hubbard U and elements' energies were fitted to oxides, and don't hold in an alloy."}]}